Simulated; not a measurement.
{"formula": "Sc4HfZr3", "space_group": "C2/m", "property": "orbital make-up of the electronic states", "method": {"name": "r²SCAN, with Löwdin's projections of the states", "program": "our DFT code", "known_error": "In our tests on 61 crystals, our DFT code and VASP agreed within 0.05 eV on a centre and 1 point on a share nine times in ten, but another choice of orbitals often changes a share by 10 to 60% of itself, and typically moves a centre by 0.1 eV, or by 0.3 for an early metal's d and 0.7 for a metal's p."}, "notes": ["Our DFT code projects the states on free atoms' orbitals, made orthogonal by Löwdin's method, and our own script averages over energy, so counts and shares are approximate.", "A shell's centre is the mean energy of the middle 80% of its filled states, over all its element's atoms, and its marks are the means around their 10% and 90% points. Its count includes its share of the bonds, so a formally empty shell has one too.", "Energies are from the Fermi level, and states are counted down to −17 eV. A shell may have gaps between its marks, so its centre is a mean and needn't be a level. Weight in a distant band can pull a mark far out, and the centre too.", "Densities of states are of both spins, and are converged to about 5%, except beside narrow peaks and in dips. Those at the Fermi level are averaged over about 0.1 eV, so beside a steep edge they take in its tail.", "The rest of the states lies in shells that aren't named, such as most elements' outer s, or in no orbital, as between the atoms. Most metals' empty p shells aren't projected on, so their neighbours' counts and shares take in part of that weight.", "The d shell of Sc is wide enough to take in part of the neighbours' states, so its weight in the filled states and at the Fermi level can be too high.", "These states are calculated without spin–orbit coupling, which would split Hf 5d."], "caution": "The crystal's structure or ground state is in some doubt; see the notes after the results.", "values": {"filled_shells": {"Sc 3d": {"electrons_per_atom": 1.8, "centre_eV": -0.99, "lower_mark_eV": -2.3, "upper_mark_eV": -0.2}, "Hf 5d": {"electrons_per_atom": 3.1, "centre_eV": -1.2, "lower_mark_eV": -2.4, "upper_mark_eV": -0.2}, "Zr 4d": {"electrons_per_atom": 3.2, "centre_eV": -1.18, "lower_mark_eV": -2.4, "upper_mark_eV": -0.2}}, "states_at_the_fermi_level_per_eV_per_atom": 1.56, "mean_states_per_eV_per_atom_in_ranges_from_the_fermi_level": {"−1.5 to 0 eV": 1.28, "−0.3 to 0 eV": 1.51, "0 to 0.3 eV": 1.36, "0 to 1.5 eV": 1.32}, "shares_at_the_fermi_level_percent": {"Sc 3d": 36, "Zr 4d": 35, "Hf 5d": 10, "the rest": 19}, "states_at_the_fermi_level_per_eV_per_atom_of_its_element": {"Sc 3d": 1.11, "Hf 5d": 1.31, "Zr 4d": 1.45}}, "structure": {"cell": {"a": 21.594, "b": 3.236, "c": 5.611, "beta": 105.07}, "sites": [["Sc", "4i", 0.1251, 0, 0.4579], ["Sc", "4i", 0.376, 0, 0.0426], ["Hf", "2a", 0, 0, 0], ["Zr", "2d", 0, 0.5, 0.5], ["Zr", "4i", 0.2493, 0, 0.249]], "relaxed_in": "r²SCAN", "starting_structure": "a calculated one from the Alexandria database"}, "ground_state": {"method": "r²SCAN", "program": "our DFT code", "energy_above_hull_meV_per_atom": 69, "magnetic_order": "ferromagnetic", "kind_of_order_is_decided_in_this_method": false}, "notes_on_the_results": {"notes": ["Within 1.5 eV of the Fermi level the density of states, per eV and atom and averaged over about 0.1 eV, is highest (1.61) at −0.05 eV. Within 1.5 eV of the Fermi level it is lowest (0.97) at the lower end of that range.", "The remaining notes are on the crystal's structure and ground state.", "Another structure of this formula, one from Alexandria in space group Pmn2_1, lies 47 meV per atom below the crystal.", "The magnetic order is undecided, since the lowest states are too close to rank with confidence. DFT often gives a metal weak moments that the real one lacks, so this one's may not be real."]}, "run_times": {"this_property": ["Our DFT code, r²SCAN single point with density of states (8 atoms, 847 k-points, 5,292-point k-mesh for the density of states, spin-polarised): 4.4 min on 16 vCPUs (AMD EPYC)."]}}